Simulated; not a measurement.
{"property": "binding energies and charge levels of a defect pair", "host": "4H-SiC", "formula": "SiC", "space_group": "P6_3mc", "defect": "C on a site of Si next to Ge on a site of Si", "symbol": "C_Si–Ge_Si", "method": "The defects' values and the gaps are calculated by DFT, and not measured. The main ones are the hybrid HSE06's, with r²SCAN's beside them where those were obtained. The program is the DFT code, a plane-wave PAW code, at 420 eV, with one mean-value k-point in each supercell. In every functional the cell is held at r²SCAN's lattice, and the host's sites and the distances between them are r²SCAN's. At each charge r²SCAN relaxed many starts in the small cell (sites, bonds made or broken, spins and random moves), and the best of those in the main cell. HSE06 then relaxed the best few at the charges that might be stable, with further starts where a carrier might settle on one atom. In the main cell the lowest states' energies add r²SCAN's change from that k-point to a 2×2×2 mesh. Charged cells have Kumagai and Oba's correction (Phys. Rev. B 89, 195205), by our own code, with the static permittivity. Band edges are the perfect crystal's in the same functional, a hybrid's from a coarse mesh plus r²SCAN's change to a fine one, and they aren't shifted to the measured gap. As a check of the size, r²SCAN's lowest structures were relaxed again in the large cell. There is no spin–orbit coupling, dispersion term or vibrational energy. Each run's spin is collinear and fixed. Open shells with no net spin were tried only on dangling bonds in a covalent crystal, or where some moments had turned over by themselves. Holes on separate anions were mostly tried only with parallel spins, so their net spin is undecided.", "known_error": "Against 60 measured levels of pairs, most of them in Si and none a deep one in an oxide, this method's HSE06 missed by 0.09 eV on average and by at most 0.42, so close levels or spins may be in the wrong order, and 14 of the 60 came out metastable or at or beyond a band's edge. Against 18 measured binding energies HSE06 missed by 0.21 eV on average and by at most 0.74, nearly always binding too strongly. Other functionals' values weren't checked against measurements. Levels in wide-gap oxides and nitrides are probably less sure, since they move with the share of exact exchange. The large cell moved about 95% of r²SCAN's levels and bindings by 0.09 eV or less, though it tends to move a layered host's further. Searching 61 defects again, with three times the random moves, found a lower state in HSE06 for 5 of them, by 0.2 to 0.5 eV, and at 7 of 183 stable charges.", "definitions": "The two parts are nearest neighbours of their kinds of site, and an interstitial lies beside its partner or on an atom beside it. A binding energy is the separate parts' energy less the pair's, so it's positive where they attract. At a fixed charge the parts share it in the cheapest way that their counted states allow, which may leave a hole (h⁺) or an electron (e⁻) to the crystal. At a given Fermi level each has its own stable charge, and electrons come and go at that level. A neutral defect is the lowest of its neutral state and its charged ones with their carriers given to the crystal, at the band's edge or self-trapped. Each charge has the lowest sites, shape and spin that were found for it, so a level may join states on unlike sites. Levels are thermodynamic. Stable charges, structures and unlabelled values are HSE06's. A level at or just beyond an edge is of a localised state, and may lie inside the real gap, above all where HSE06's is too narrow. Another functional's values are for the same charges, from its own valence band, and may lie outside its own gap. They're left out where no such state was obtained in it, or its lowest isn't counted. A state isn't counted if a carrier has over 30% of its weight spread on the far half of the atoms, so shallow, hydrogen-like levels are missing, and such a donor or acceptor shows as charged across the gap. Nor is one in which the host breaks down at an extreme charge, by joining its anions with more holes than the parts bring or by further atoms leaving their sites, though most that have a milder charge's shape do count, as do most pairs with v_O at +2. Such states weren't searched in full. A state's energy is its cell's less the perfect cell's, with its electrons exchanged at the valence band's top and no reservoir for its atoms. Its nearest atoms are in Å from its middle. An atom's moment is the spin in its share of the cell, which can be a neighbour's dangling bond's. A small v is a vacancy.", "notes_with_values_in_HSE06_unless_they_name_another_method": [], "band_gap_eV": {"HSE06": 3.14, "r2SCAN": 2.6}, "binding_energies": {"at_fixed_charge": [{"reaction": "C_Si(0) + Ge_Si(0) → C_Si–Ge_Si(0)", "binding_eV": {"HSE06": 0.09, "r2SCAN": 0.09, "r2SCAN_in_the_large_cell": 0.08}}], "by_fermi_level_in_HSE06": [{"fermi_level": "the valence band's top", "reaction": "C_Si(0) + Ge_Si(0) → C_Si–Ge_Si(0)", "binding_eV": {"HSE06": 0.09}}, {"fermi_level": "mid-gap", "reaction": "C_Si(0) + Ge_Si(0) → C_Si–Ge_Si(0)", "binding_eV": {"HSE06": 0.09}}, {"fermi_level": "the conduction band's bottom", "reaction": "C_Si(0) + Ge_Si(0) → C_Si–Ge_Si(0)", "binding_eV": {"HSE06": 0.09}}], "between_neutral_defects_in_HSE06": {"binding_eV": {"HSE06": 0.09}, "with_their_carriers_in_the_crystal": []}, "further_apart_in_r2SCAN": {"charge": 0, "about": "Some pairings beyond nearest neighbours, on the nearest pair's kinds of site, each relaxed once at its spin, with no search. A negative energy means that it's bound more strongly.", "pairings": [{"sites_apart_Å": 4.36, "energy_above_the_nearest_pair_eV": {"r2SCAN": 0.08}}, {"sites_apart_Å": 4.36, "energy_above_the_nearest_pair_eV": {"r2SCAN": 0.09}}]}}, "stable_charges_in_HSE06": [0], "charge_transition_levels": [], "parts_alone": {"C_Si": {"stable_charges_in_HSE06": [0], "charge_transition_levels": []}, "Ge_Si": {"stable_charges_in_HSE06": [0], "charge_transition_levels": []}}, "states": [{"method": "HSE06, with r²SCAN's change to the finer mesh in its energy", "charge": 2, "stable_for_fermi_levels_eV": null, "net_spin_μB": 0, "structure": "One C lies 0.46 Å from a 4-fold site of Si, with 3 C at 1.51 to 1.54 Å. One Ge lies on a 4-fold site of Si, with 4 C at 1.94 to 2.03 Å. Those two atoms are 3.07 Å apart.", "energy_eV": {"HSE06": -3268.258}, "of_which_Kumagai_Oba_correction_eV": 0.572}, {"method": "HSE06, with r²SCAN's change to the finer mesh in its energy", "charge": 1, "stable_for_fermi_levels_eV": null, "net_spin_μB": 1, "structure": "One C lies 0.45 Å from a 4-fold site of Si, with 3 C at 1.51 to 1.55 Å. One Ge lies on a 4-fold site of Si, with 4 C at 1.95 to 2.03 Å. Those two atoms are 3.06 Å apart. Its largest moments, in μB, are 0.63 on C.", "energy_eV": {"HSE06": -3268.591}, "of_which_Kumagai_Oba_correction_eV": 0.141}, {"method": "HSE06, with r²SCAN's change to the finer mesh in its energy", "charge": 0, "stable_for_fermi_levels_eV": [0.0, 3.14], "net_spin_μB": 0, "structure": "One Ge lies on a 4-fold site of Si, with 4 C at 1.94 to 2.00 Å. One C lies on a 4-fold site of Si, with 4 C at 1.65 to 1.67 Å. Those two atoms are 3.04 Å apart.", "energy_eV": {"HSE06": -3269.073}, "of_which_Kumagai_Oba_correction_eV": 0, "nearest_atoms": ["Ge -0.75 0.44 -1.25", "C 0.75 -0.44 1.25", "C -0.60 0.35 0.74", "C 0.76 -0.44 2.91", "C 2.11 0.35 0.68", "C 0.75 -2.00 0.68", "C 0.80 -0.46 -1.97", "C -2.37 -0.46 -1.93", "C -0.78 2.28 -1.93"]}, {"method": "HSE06, with r²SCAN's change to the finer mesh in its energy", "charge": -1, "stable_for_fermi_levels_eV": null, "net_spin_μB": 1, "structure": "One C lies 0.48 Å from a 4-fold site of Si, with 3 C at 1.56 to 1.58 Å. One Ge lies on a 4-fold site of Si, with 4 C at 1.93 to 2.01 Å. Those two atoms are 3.06 Å apart. Its largest moments, in μB, are 0.51 on C.", "energy_eV": {"HSE06": -3265.164}, "of_which_Kumagai_Oba_correction_eV": 0.184}, {"method": "HSE06, with r²SCAN's change to the finer mesh in its energy", "charge": -2, "stable_for_fermi_levels_eV": null, "net_spin_μB": 0, "structure": "One C lies 0.80 Å from a 4-fold site of Si, with 3 C at 1.58 to 1.60 Å. One Ge lies on a 4-fold site of Si, with 4 C at 1.94 to 1.99 Å. Those two atoms are 3.12 Å apart.", "energy_eV": {"HSE06": -3261.851}, "of_which_Kumagai_Oba_correction_eV": 0.679}], "search": {"charges_tried": [-2, -1, 0, 1, 2, 3, 4], "r2SCAN_relaxations_in_the_small_cell": 308, "r2SCAN_relaxations_in_the_main_cell": 30, "HSE06_relaxations": 8}, "host_crystal": {"lattice": "relaxed in r²SCAN", "primitive_cell_Å": ["3.0775 0.0000 0.0000", "-1.5388 2.6652 0.0000", "0.0000 0.0000 10.0765"], "atoms_Å": ["Si 0.0000 0.0000 10.0762", "Si 0.0000 0.0000 5.0380", "Si 0.0000 1.7768 2.5194", "Si 1.5388 0.8884 7.5577", "C 0.0000 0.0000 1.8885", "C 0.0000 0.0000 6.9268", "C 0.0000 1.7768 4.4143", "C 1.5388 0.8884 9.4526"], "static_permittivity_in_r2SCAN_xx_yy_zz": [9.7, 9.7, 10.4], "supercells": {"small": {"atoms": 96, "nearest_image_Å": 10.7}, "main": {"atoms": 160, "nearest_image_Å": 12.3, "matrix": [[0, 4, 0], [2, -1, -1], [-5, -2, 0]], "k_point": [0.188, 0.145, 0.25]}, "large": {"atoms": 320, "nearest_image_Å": 15.9}}}, "run_times": ["search of many r²SCAN relaxations, four at a time, in the small cell, 9 runs (96 atoms): 375 to 1,068 s each on 16 vCPUs (AMD EPYC, Intel Xeon).", "r²SCAN relaxation, in the main cell, 35 runs: 26 to 93 s each on 8 vCPUs (AMD EPYC, Intel Xeon).", "HSE06 band edges, in the primitive cell (8 atoms): 8 s on 32 vCPUs (AMD EPYC).", "r²SCAN band edges, in the primitive cell, 2 runs (8 atoms): 6 to 10 s each on 32 vCPUs (AMD EPYC).", "HSE06 relaxation, in the main cell, 9 runs: 5 to 9 s each on one H100.", "r²SCAN single point, in the main cell on 2×2×2 k-points, 24 runs: 30 to 87 s each on 16 vCPUs (AMD EPYC).", "r²SCAN single point, in the main cell, 7 runs: 21 to 45 s each on 8 vCPUs (AMD EPYC).", "r²SCAN relaxation, in the large cell: 31 s on 32 vCPUs (AMD EPYC).", "r²SCAN relaxation, in the large cell: 4 s on one H100."]}